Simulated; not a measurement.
{"film": "amorphous In–Ga oxide (In:Ga = 1:1)", "defect": "one H in an oxygen vacancy", "method": "Plane-wave PAW DFT in VASP 6.6.1, with the potentials In_d, Ga_d_GW, Zn, O and H, at 450 eV, in a periodic amorphous cell of about 72 metal atoms, made self-consistent at the one k-point (¼, ¼, ¼). Each run begins with a rough one in PBEsol, which in a charged cell gives a BRMIX warning, as it starts from neutral atoms. Every run is a single point at a structure that r²SCAN relaxed in our DFT code, in a cell that a learned potential had quenched. A defect's structure is a minimum from a search about one site. It needn't be the lowest there, nor its charge the stable one. The cell has one defect for about 100 O, and a uniform background cancels any charge. Its O are matched to the perfect film's by the least movement, which also names any vacant site, and a distance from the defect is from the nearest of that site and its H. r²SCAN and LAK are meta-GGAs, and HSE06 is a screened hybrid. A shift is a core electron's binding energy, as XPS sees it, less its element's mean in the perfect cell. An initial-state shift has no hole, and is that of the depth of r²SCAN's 1s level, for the metals too. A shift with the hole comes from the cost in total energy of taking an electron from one atom's O 1s, In 3d, Ga 2p or Zn 2p shell and out of the cell, while the valence electrons relax, without spin, and the atoms and the other core electrons are held. That cost less the 1s level's depth is set against its mean over eight O, or two atoms of that metal, drawn at random from the perfect cell, and the difference is added to the initial-state shift. A defect's cell is aligned with the perfect one on the levels of the half of the atoms that lie furthest from the defect. The atoms described are any hydroxyl's O, the nearest metal to any H on metal and, where electrons are trapped, the nearby metal or pair of metals whose spheres gain most s electrons in r²SCAN. Beside an H, those must also match the metals that hold the electrons in our DFT code. If that leaves no O or no metal, the most changed one is added, which is that within 4 Å whose 1s level the defect moves most, up or down. In, Ga and Zn count as bonded to O within 2.65, 2.35 and 2.5 Å, and to H within 2.45, 2.2 and 2.25, and H to O within 1.3.", "film's_making": "The film is modelled by 8 cubic, periodic and stoichiometric cells of 180 atoms, with no surface and no hydrogen of their own. A learned potential cooled each from a melt, at 10 K/ps from 1,900 to 700 K, at no pressure. r²SCAN relaxed the cells to zero pressure, though a cube keeps a shear stress of about 1 GPa, and aged them: it put a vacancy (neutral, and +2) or a proton at each O, or a hydride beside each metal atom, relaxed, undid that and relaxed again, and kept any form that was over 0.04 eV lower with no O–O or metal–metal bond. A wider search can still find lower ones. A sputtered or ALD film isn't made so, and its structure may differ.", "known_errors": "An initial-state shift can have the wrong sign beside a defect: in our first 450 or so defects, r²SCAN's hole added 0.4 to 1.0 eV at a hydroxyl, and took 0.3 to 1.0 eV from a metal with trapped electrons, 0.2 ± 0.1 from a hydride's metal and 0.1 ± 0.2 from an O beside a vacancy. Beside a charged defect that was alone, with no free carriers, the shifts would be roughly 0.2 eV higher for each positive charge and lower for each negative one, which can be 100% of them, and that isn't added. The few drawn atoms leave the zero of the shifts with a hole unsure by about 0.04 eV, or 8% of a shift of 0.5 eV. In five defects' cells, a cutoff of 600 eV or four k-points moved r²SCAN's shifts by at most 0.01 eV, or 2% of their mean size. Between gases, such shifts were within about 5% of those of PySCF with all electrons, though each metal had only two or three gases. No larger cell was tried, and no second code has repeated a film.", "lab_check": "Against hydroxyls' measured O 1s shifts in eight crystalline hydroxides and oxyhydroxides, r²SCAN's were 14% (0.16 eV) off on average, mostly too small, which passes our bar of 25%. LAK's and HSE06's were 12% off. In amorphous InGaZnO₄, ZnGa₂O₄ and ZnAl₂O₄, seven separations of O 1s from a metal's line, less the same in that metal's own oxide, were 92% (0.23 eV) off in r²SCAN, which misses that bar, though the sources themselves scatter by 0.1 to 0.3 eV. The shifts of metal–metal bonds in GaSe and InSe had the right sign and were 33% too small, but are too few for a test. No shift at a vacancy or a hydride was checked.", "series": "XPS shifts: single H atoms in oxygen vacancies in amorphous In–Ga oxide (In:Ga = 1:1)", "cell": {"name": "cell 5, site 125", "atoms_with_no_defect": "In36 Ga36 O108", "side_Å": 13.21, "film's_density_g/cm³": 6.02}, "charge": "+1", "hydrogen_is": "H on metal", "metals_about_the_vacant_site_in_the_perfect_film": "InGa2", "atoms_within_4_Å_of_the_defect_or_described_below,_by_their_numbers_in_this_cell,_xyz_in_Å": "the vacant site: 0.00 -0.09 -0.22; H 179: 0.00 0.00 0.00; Ga 46: 0.02 -0.78 1.56; Ga 48: -0.75 1.59 0.08; In 5: 0.69 -0.96 -2.40; O 176: -0.68 1.72 1.90; O 177: -2.35 1.09 -0.75; O 153: 1.96 -1.88 -1.10; O 145: -1.71 -0.73 2.14; O 98: 1.30 0.99 -2.57; O 132: 1.45 -0.21 2.52; O 77: 0.56 -2.50 1.40; O 165: 0.14 2.89 -0.74; O 168: -1.21 -0.70 -3.12; O 75: -2.11 -2.70 0.14; O 105: 3.19 1.18 0.06; Ga 60: -2.29 0.73 -2.67; In 29: 2.16 2.38 -1.27; Ga 62: -3.13 -1.29 1.07; Ga 53: -0.60 -3.67 0.59; In 3: 3.69 -0.61 -0.89; In 7: 1.26 1.72 3.16; Ga 63: -2.21 1.32 2.88", "atoms": [{"line": "O 1s of atom 153", "is": "the most changed O within 4 Å", "neighbours_(and_how_many_O_each_metal_has)": "Ga at 1.96 Å (5 O), In at 2.03 Å (4 O), In at 2.16 Å (5 O)", "from_the_defect_Å": 2.79, "in_the_perfect_film": "Ga at 1.91 Å (5 O), In at 2.08 Å (5 O), In at 2.13 Å (5 O)", "moved_from_there_Å": 0.14, "initial-state_shift_in_r²SCAN_eV": 0.27, "of_which_the_change_from_the_perfect_film_eV": 0.45, "shift_with_the_hole_eV": {"r²SCAN": 0.13, "LAK": 0.13, "HSE06": 0.15}}, {"line": "Ga 2p of atom 46", "is": "the nearest metal to an H on metal", "neighbours": "O at 1.81, 1.82 and 1.83 Å; H at 1.74 Å; nearest metal Ga at 2.90 Å", "from_the_defect_Å": 1.74, "in_the_perfect_film": "O at 1.83, 1.83, 1.84 and 1.87 Å; nearest metal Ga at 2.92 Å", "moved_from_there_Å": 0.11, "initial-state_shift_in_r²SCAN_eV": 0.57, "of_which_the_change_from_the_perfect_film_eV": 0.69, "shift_with_the_hole_eV": {"r²SCAN": 0.43, "LAK": 0.44, "HSE06": 0.45}}], "other_atoms_within_4_Å": {"columns": "the atom (and its neighbours), its distance from the defect in Å, its initial-state shift in r²SCAN, and the change in that from the perfect film, in eV", "rows": ["Ga 48 (3 O and 1 H, was 4 O) 1.76 0.95 0.82", "In 5 (4 O, was 5 O) 2.44 0.35 0.57", "O 176 (InGa2) 2.65 0.62 0.22", "O 177 (Ga3) 2.68 1.36 0.38", "O 145 (Ga4) 2.84 0.71 0.15", "O 98 (In3) 2.89 -0.14 0.25", "O 132 (In2Ga) 2.91 0.21 0.20", "O 77 (InGa2) 2.92 0.18 0.17", "O 165 (In2Ga) 2.98 0.36 0.27", "O 168 (In2Ga) 3.20 0.21 0.34", "O 75 (Ga3) 3.38 0.43 0.04", "O 105 (In3) 3.41 -0.02 0.05", "Ga 60 (4 O) 3.44 0.26 0.17", "In 29 (5 O) 3.45 -0.19 0.03", "Ga 62 (4 O) 3.55 0.47 0.04", "Ga 53 (4 O) 3.72 -0.06 0.04", "In 3 (5 O) 3.79 0.15 0.10", "In 7 (5 O) 3.81 0.55 0.03", "Ga 63 (5 O) 3.86 0.51 0.07"]}, "initial-state_shifts_in_r²SCAN_of_the_cell's_107_O": {"mean_change_from_the_perfect_film_of_the_11_within_4_Å_eV": 0.23, "greatest_eV": {"here": 1.36, "at_the_same_sites_in_the_perfect_film": 0.98}, "number_over_+0.8_eV": {"here": 2, "at_the_same_sites_in_the_perfect_film": 2}}, "rough_addition_to_the_shifts_beside_the_defect_if_it_were_alone,_with_no_background_or_free_carriers,_as_a_point_charge_in_the_film's_calculated_static_permittivity_eV": 0.2, "mean_seconds_for_one_hole_on_16_vCPUs,_with_the_last_two_starting_from_r²SCAN's_orbitals": {"the start in PBEsol": 308, "r²SCAN": 508, "LAK": 691, "HSE06": 3294}, "run_times": ["r²SCAN ground state, with core levels and field gradients, in VASP, 2 runs (180 atoms): 792 to 810 s each on 16 vCPUs (AMD EPYC, Intel Xeon).", "single points with a core hole in r²SCAN, then LAK, then HSE06, in VASP, 2 runs (180 atoms): 3,967 to 5,636 s each on 16 vCPUs (AMD EPYC).", "LAK ground state, with core levels and field gradients, in VASP (180 atoms): 596 s on 16 vCPUs (Intel Xeon).", "HSE06 ground state, with core levels and field gradients, in VASP (180 atoms): 3,587 s on 16 vCPUs (AMD EPYC)."]}